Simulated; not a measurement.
{"material": "amorphous Bi₅₀Ta₅₀ oxide", "nominal_atomic_percent": {"Bi": 16.67, "O": 66.67, "Ta": 16.67}, "how_its_cells_were_made": "The learned potential PET-MAD-S 1.6 cooled 6 melts of about 102 atoms (starting temperature 4300 to 4500 K) at 96 to 99 K/ps, with its pressure corrected to DFT's, to 45% of their starting temperature, and then to 300 K in a few ps. VASP, in r²SCAN+rVV10 without spin, then relaxed each glass's atoms and volume at 0 K. Springs kept the hot anions from pairing. So fast a quench leaves more disorder than a real glass has, and the composition may really crystallise or unmix.", "cell": "Number 3 of 6. One cell's values scatter about the glass's.", "atoms_in_the_cell": {"Bi": 17, "O": 68, "Ta": 17}, "structure": {"method": "A learned potential's quench, last relaxed in r²SCAN+rVV10 by our DFT code.", "cubic_cell_side_angstrom": 11.777, "positions_angstrom": {"Bi": [[5.97, 1.91, 7.3], [10.82, 0.86, 1.05], [0.81, 9.05, 2.77], [8.44, 6.14, 4.68], [3.49, 2.89, 10.03], [1.0, 2.15, 7.78], [5.41, 6.1, 1.44], [7.83, 6.29, 8.56], [7.32, 3.34, 10.23], [7.31, 11.23, 0.63], [9.33, 7.78, 1.51], [2.72, 9.05, 8.09], [1.08, 3.13, 4.27], [8.24, 1.87, 3.75], [10.81, 0.12, 6.08], [5.68, 8.02, 6.4], [3.61, 1.18, 5.19]], "O": [[10.82, 4.38, 11.5], [2.09, 6.13, 5.99], [7.86, 8.41, 9.84], [1.4, 3.87, 6.66], [7.97, 4.61, 0.73], [2.27, 8.6, 1.1], [1.07, 6.28, 10.9], [10.83, 2.33, 6.78], [7.28, 11.24, 9.4], [5.45, 2.62, 5.23], [10.08, 0.83, 4.23], [8.86, 11.77, 7.06], [3.11, 8.49, 6.01], [7.24, 9.36, 7.35], [8.2, 2.37, 5.92], [10.12, 6.82, 10.11], [9.86, 2.88, 2.29], [6.42, 5.36, 10.08], [10.12, 4.36, 8.73], [1.01, 11.76, 0.45], [3.39, 2.04, 0.41], [8.76, 0.29, 1.99], [5.81, 7.2, 8.58], [3.11, 7.0, 8.53], [6.97, 7.21, 2.59], [11.58, 8.06, 0.98], [1.07, 4.06, 9.24], [2.66, 9.05, 10.47], [1.39, 1.8, 2.57], [9.47, 4.83, 6.02], [6.11, 11.72, 6.36], [6.46, 1.5, 0.71], [3.64, 4.65, 8.52], [3.19, 3.25, 4.4], [1.35, 1.44, 5.55], [9.56, 10.16, 5.22], [0.39, 6.31, 8.28], [5.52, 2.39, 9.69], [4.28, 7.17, 11.13], [4.61, 5.69, 5.63], [7.71, 11.56, 4.21], [3.81, 1.68, 7.27], [4.15, 5.81, 3.21], [4.16, 4.57, 11.04], [9.39, 0.51, 11.05], [5.28, 3.71, 2.41], [2.16, 10.87, 2.97], [9.72, 10.1, 8.84], [10.98, 10.91, 2.36], [4.73, 9.66, 8.27], [4.93, 8.26, 1.51], [8.62, 1.99, 8.72], [9.51, 9.54, 11.73], [5.81, 10.6, 2.18], [4.68, 8.28, 4.08], [7.52, 4.12, 8.06], [5.56, 9.63, 10.91], [6.96, 9.19, 4.8], [1.82, 7.27, 3.56], [11.1, 0.61, 8.74], [6.9, 4.74, 4.26], [10.09, 8.65, 3.25], [4.23, 1.0, 2.73], [10.05, 5.78, 2.44], [8.03, 9.57, 2.24], [0.03, 8.94, 10.11], [7.37, 6.68, 6.41], [3.65, 11.02, 0.57]], "Ta": [[11.36, 5.26, 9.79], [9.37, 10.55, 3.33], [9.7, 4.41, 1.26], [4.91, 2.14, 1.5], [6.46, 9.6, 9.22], [5.05, 4.35, 4.38], [4.57, 6.03, 9.72], [9.36, 0.28, 9.19], [7.64, 10.72, 5.99], [9.18, 3.37, 7.15], [3.95, 9.25, 0.14], [9.85, 8.78, 10.12], [3.22, 7.05, 4.7], [1.11, 8.05, 11.36], [6.13, 8.97, 3.01], [1.94, 5.41, 7.7], [2.34, 0.37, 1.67]]}}, "density": {"method": "The volume that VASP's r²SCAN+rVV10 gave after the learned potential's quench.", "known_error": "It was 4% from the measured density (root mean square) in 45 oxide glasses and dense films.", "g_per_cm3": 7.84}, "thermal_conductivity": {"method": "Calculated by the harmonic theory of Allen and Feldman, in r²SCAN+rVV10 without spin, by our plane-wave PAW DFT code. That relaxed the cell's atoms again at its volume, to 0.003 eV/Å, and found its force constants by perturbation theory, at 500 eV and Γ. They were interpolated to 4×4×4 wavevectors, with the long-ranged forces of the Born charges. A mode's diffusivity sums its couplings to the others by the heat flux, and we gave that sum's delta function a Gaussian's standard deviation of 0.93 meV, which is four spacings of the lower half of the modes. The modes have Bose–Einstein statistics, and the structure is frozen at every temperature. Anharmonicity, the long free paths of sound waves, any electrons' heat and a film's interfaces are left out.", "known_error": "It usually reads low, and it failed its check on films. For about 55 bulk oxide glasses at room temperature, it gave a median 0.8 of the measured value, and 0.65 to 1.1 for eight in ten. About a quarter of those were measured as diffusivities, which we multiplied by our own heat capacities. For 19 oxide and nitride films the median was 0.8 too, but that range was 0.5 to 1.6, and it predicted the changes between one laboratory's films no better than assuming none. In–Zn and In–Ga–Zn oxides read 0.45 to 0.75, and no oxide of Hf or Zr could be checked. Other temperatures are nearly unchecked, and the cold values can be much lower still, as Si₃N₄'s was at 100 K.", "at_300_k_w_per_m_k": 0.517, "along_x_y_and_z_at_300_k_w_per_m_k": [0.517, 0.511, 0.524], "by_temperature_w_per_m_k": {"100 K": 0.266, "150 K": 0.36, "200 K": 0.429, "250 K": 0.48, "300 K": 0.517, "400 K": 0.564, "500 K": 0.591, "600 K": 0.607}}, "dielectric_response": {"method": "Perturbation theory in r²SCAN+rVV10 by our DFT code, on a shifted 2×2×2 mesh, with the ions' part from the harmonic modes at Γ. One soft mode can dominate that part in a cell.", "known_error": "These weren't themselves checked against measurements. In 356 oxide cells both constants were a median 2% above those of a method in VASP, whose static constant erred by about 25% against measured oxides. That one was 1.6 to 1.8 times too high for five of nine films with much La or Zr, and only 0.4 to 0.6 of the four highest measured constants, those of Nb₂O₅, SrTa₂O₆, LaLuO₃ and a bismuth borate.", "electronic_dielectric_constant": 4.46, "static_dielectric_constant": 20.8, "mean_born_charges_e": {"Bi": 4.12, "O": -2.49, "Ta": 5.86}}, "run_times": ["r²SCAN+rVV10 relaxation, perturbation theory with a field and Allen–Feldman sums in our DFT code (102 atoms): 800 s on 16 vCPUs (AMD EPYC)."]}